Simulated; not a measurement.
{"formula": "Ga7AlAs8", "space_group": "F-43m", "property": "a dopant's or impurity's charge states, levels and formation energy", "of": {"defect": "Be on Al's site"}, "series": ["Guests on Al's site in Ga7AlAs8 (F-43m)", "Be on Al's site in different crystals"], "results": {"r²SCAN": {"method": {"name": "r²SCAN supercell at one k-point, searched from several starting structures in PBEsol, corrected for its size, and set against HSE06's band edges, with the energies of the states that are stable or nearly so from a larger supercell of 128 atoms at four k-points", "program": "VASP 6.6.1 for the supercells and the alignment of the band edges, and our DFT code for the host's permittivities, gap in HSE06 and competing phases, with our own scripts for the search, the relaxations and the size correction", "known_error": "As it's run here, 23 levels of single acceptors were 0.20 eV from measured ones on average, or 48% of their mean depth, and mostly too deep. It gave no value for 1 more, which may be the harder ones. The tests of the method as it's run here weren't blind: the calculation, and our rules for which values count, were refined after results on those cases had been seen, though nothing was fitted to them. With earlier builds and no larger supercell, a blind test missed our pass mark on 15 acceptors, whose depths were 0.20 eV from measured ones on average (75% of the mean depth), and mostly too large. Formation energies were checked only for 8 interstitial 3d metals in Si, and were 0.43 eV (16%) from measured ones on average, and mostly too low.", "formation_energies": "They are VASP's, all lowered by 0.01 eV, which is our DFT code's difference from it on single points at a charge of −1, each with its own elements. That is because VASP's PAW files here are lighter."}, "values": {"host_band_gap_in_HSE06_eV": 1.48, "stable_charges": [0, -1], "transition_levels": [{"charges": "0/-1", "rests_on": "a hydrogen-like model with r²SCAN's band mass", "above_valence_band_eV": 0.04, "below_conduction_band_eV": 1.45, "kind": "shallow acceptor"}], "formation_energy_with_fermi_level_at_valence_band_top_eV": {"0": 0.48, "-1": 0.52}, "formation_energy_with_fermi_level_in_mid_gap_eV": -0.22, "growth_for_these_energies": {"favours_the_defect": "most", "chemical_potentials_from_elements_at_0_K_eV": {"Be": -0.1, "Al": -0.94}, "in_equilibrium_with": ["solid Be₃As₂ from our own calculations", "solid BeAs₂ (structure by analogy)", "solid AlAs from the Materials Project"]}}, "bader_charges": {"method": "Bader's partition of r²SCAN's density in our DFT code, on VASP's structures and spins, in units of e. They are usually much smaller than formal charges.", "by_the_cell's_charge": {"−1": {"guest": 1.58, "atom_that_it_replaces": 2.1, "nearest_neighbours": [{"element": "As", "count": 4, "mean_charge": -1.0, "in_the_perfect_crystal": -1.11}]}}}, "second_code": {"method": "Our DFT code repeated the stable states in r²SCAN as single points on VASP's structures and spins, with its own PAW files and its own energies of the elements. It then searched each for a lower electronic state, with the spin free and the atoms held. The structures, the band edges, any change in a larger supercell and any hydrogen-like estimate are taken from the first calculation, so those aren't checked.", "formation_energy_from_the_elements_in_mid_gap": {"VASP_eV": 0.63, "dft_eV": 0.62, "difference_as_percent": -1.0}, "search_by_charge": {"−1": "It found no state more than 0.05 eV lower."}}}, "HSE06": {"method": {"name": "HSE06 supercell at one k-point, with the atoms relaxed from where r²SCAN left them after a search in PBEsol, and corrected for its size, with r²SCAN's changes of energy in a larger supercell of 128 atoms at four k-points", "program": "Our DFT code, after the semilocal runs in VASP 6.6.1, with our own scripts for the search, the relaxations and the size correction", "known_error": "As it's run here, 22 levels of single acceptors were 0.12 eV from measured ones on average, or 29% of their mean depth. It gave no value for 2 more, which may be the harder ones. The tests of the method as it's run here weren't blind: the calculation, and our rules for which values count, were refined after results on those cases had been seen, though nothing was fitted to them."}, "values": {"host_band_gap_eV": 1.48, "stable_charges": [0, -1], "transition_levels": [{"charges": "0/-1", "rests_on": "a hydrogen-like model with r²SCAN's band mass", "above_valence_band_eV": 0.04, "below_conduction_band_eV": 1.45, "kind": "shallow acceptor"}]}}, "DD-RSH-CAM": {"method": {"name": "DD-RSH-CAM supercell at one k-point, with the atoms relaxed from where r²SCAN left them after a search in PBEsol, and corrected for its size, with r²SCAN's changes of energy in a larger supercell of 128 atoms at four k-points", "program": "Our DFT code, after the semilocal runs in VASP 6.6.1, with our own scripts for the search, the relaxations and the size correction", "known_error": "As it's run here, 20 levels of single acceptors were 0.53 eV from measured ones on average, or 122% of their mean depth, and mostly too deep. We count that as a miss. It gave no value for 4 more, which may be the harder ones. The tests of the method as it's run here weren't blind: the calculation, and our rules for which values count, were refined after results on those cases had been seen, though nothing was fitted to them."}, "values": {"host_band_gap_eV": 1.71, "stable_charges": [0, -1], "transition_levels": [{"charges": "0/-1", "rests_on": "a hydrogen-like model with r²SCAN's band mass", "above_valence_band_eV": 0.04, "below_conduction_band_eV": 1.67, "kind": "shallow acceptor"}]}}}, "agreement": "The functionals r²SCAN, HSE06 and DD-RSH-CAM agree that this defect can turn negative (an acceptor level), and that it is stable at a charge of 0 and −1. A level counts here however deep it is, and needn't dope the crystal. The one level that can be compared is (0/−1): r²SCAN, HSE06 and DD-RSH-CAM make it shallow by the same hydrogen-like model, and differ by 1% of the gap. These results aren't independent: the hybrids start from r²SCAN's structures and spins, or from each other's, and try no other charge, and r²SCAN takes HSE06's band edges.", "formation_energy_from_the_elements_in_mid_gap": {"about": "The guest comes from its element at 0 K, and any atom that it replaces returns to its own, so no compound limits their chemical potentials. The Fermi level is in the middle of HSE06's gap, and each method has its own lowest charge there. The elements have r²SCAN's structures and magnetic orders in each method, but for weak moments and moves worth under 0.05 eV, and any change that r²SCAN found in a larger supercell is added in each. Unless it's noted otherwise, the r²SCAN and rev-vdW-DF2 values are VASP's, shifted by our DFT code's difference from it on single points in r²SCAN. The HSE06 value comes from the same code and supercells as its levels, with no dispersion forces. The rev-vdW-DF2 value comes from single points in VASP on r²SCAN's structures and spins, at each charge within 0.5 eV of the lowest in r²SCAN. HSE06's and rev-vdW-DF2's formation energies haven't been checked against measurements.", "r²SCAN": {"program": "VASP, shifted towards our DFT code", "charge": -1, "energy_eV": 0.62}, "HSE06": {"program": "our DFT code", "charge": -1, "energy_eV": 0.65, "by_charge_with_fermi_level_at_valence_band_top_eV": {"−1": 1.39}}, "rev-vdW-DF2": {"program": "VASP, shifted towards our DFT code", "charge": -1, "energy_eV": 0.37}, "agreement": {"on_the_sign": "they agree", "spread_eV": 0.28, "spread_as_percent_of_the_mean_size": 51}}, "explaining_quantities": {"about": "These are for the first supercell, and the charges that came out stable, except those whose energy is only an estimate. Each functional relaxes from the last one's structure, and stops once it's predicted to gain under 8 meV more (16 in r²SCAN, after its first step), so distances may be a few hundredths of an Å off its own minimum, or still the last one's. One k-point can split bonds that should be equal, by as much as 6% for a soft centre in a narrow gap, and so a splitting of that size doesn't show a real distortion. A guest's move off its site may be false too. Orbitals are Kohn–Sham ones at the supercell's one k-point, which misses the band edges, and count from that functional's own valence-band top with no correction for the cell's charge, so they aren't transition levels. The nearest atoms needn't all be bonded.", "host_band_edges_on_r²SCAN's_structure_with_the_mean_potentials_aligned": {"r²SCAN": {"valence_band_top_eV": 0.0, "conduction_band_bottom_eV": 1.06}, "HSE06": {"valence_band_top_eV": -0.17, "conduction_band_bottom_eV": 1.31}}, "host_static_permittivity_in_r²SCAN_principal_values": [13.1, 13.1, 13.1], "r²SCAN": {"moments_and_shares": "within VASP's atomic spheres", "nearest_atoms_of_the_replaced_atom_Å": {"As": [2.45, 2.45, 2.45, 2.45]}, "by_charge": {"-1": {"no_atom_moved_in_this_functional": true, "nearest_atoms_Å": {"As": [2.28, 2.28, 2.28, 2.28]}, "guest_off_its_site_Å": 0.03, "largest_move_of_a_host_atom_Å": 0.19, "the_cell's_moment_μB": 0, "highest_filled_orbital": {"eV": -0.11, "percent_on_the_guest": 0}, "lowest_empty_orbital": {"eV": 1.62, "percent_on_the_guest": 0}}}}, "HSE06": {"moments_and_shares": "Hirshfeld's and Voronoi's, in our DFT code", "nearest_atoms_of_the_replaced_atom_Å": {"As": [2.45, 2.45, 2.45, 2.45]}, "by_charge": {"-1": {"no_atom_moved_in_this_functional": true, "nearest_atoms_Å": {"As": [2.28, 2.28, 2.28, 2.28]}, "guest_off_its_site_Å": 0.03, "largest_move_of_a_host_atom_Å": 0.19, "the_cell's_moment_μB": 0, "highest_filled_orbital": {"eV": -0.14, "percent_on_the_guest": 1}, "lowest_empty_orbital": {"eV": 2.03, "percent_on_the_guest": 1}}}}, "DD-RSH-CAM": {"moments_and_shares": "Hirshfeld's and Voronoi's, in our DFT code", "nearest_atoms_of_the_replaced_atom_Å": {"As": [2.44, 2.44, 2.44, 2.44]}, "by_charge": {"-1": {"no_atom_moved_in_this_functional": true, "nearest_atoms_Å": {"As": [2.27, 2.27, 2.27, 2.28]}, "guest_off_its_site_Å": 0.03, "largest_move_of_a_host_atom_Å": 0.19, "the_cell's_moment_μB": 0, "highest_filled_orbital": {"eV": -0.13, "percent_on_the_guest": 1}, "lowest_empty_orbital": {"eV": 2.15, "percent_on_the_guest": 1}}}}}, "structure": {"host": {"relaxed_in": "r²SCAN", "relaxed_by": "our DFT code", "cell": {"a": 11.34}, "sites": [["Ga", "4a", 0, 0, 0], ["Ga", "24g", 0.0002, 0.25, 0.25], ["Al", "4b", 0.5, 0.5, 0.5], ["As", "16e", 0.3751, 0.3751, 0.3751], ["As", "16e", 0.875, 0.875, 0.875]], "starting_structure": "an ordered model of a disordered alloy, made by putting other elements into a structure from the Materials Project or the Crystallography Open Database and relaxing it with the learned potential PET-OMat"}, "defect_in_r²SCAN": {"supercell_vectors_Å": [[0.0, 11.34, 0.0], [-11.34, 0.0, 0.0], [0.0, 0.0, 11.34]], "the_16_nearest_atoms_from_the_guest_by_charge_Å": {"-1": [["As", -1.29, 1.35, 1.29], ["As", 1.36, -1.29, 1.29], ["As", -1.29, -1.29, -1.36], ["As", 1.32, 1.32, -1.32], ["Ga", 0.06, -2.77, 2.77], ["Ga", -2.77, -2.77, -0.06], ["Ga", -2.77, 0.06, 2.77], ["Ga", 2.82, 0.0, 2.77], ["Ga", -2.77, 0.0, -2.82], ["Ga", 0.0, 2.82, 2.77], ["Ga", 2.82, -2.77, 0.0], ["Ga", -2.77, 2.82, 0.0], ["Ga", 0.0, -2.77, -2.82], ["Ga", 2.81, 0.05, -2.81], ["Ga", 0.05, 2.81, -2.81], ["Ga", 2.81, 2.81, -0.05]]}}}, "notes": {"on all the methods": ["Charges from +1 to −1 were calculated, in a supercell of 64 atoms whose images lie 11.3 Å apart. There, at one mean-value k-point, away from Γ, VASP relaxed twelve defect structures with PBEsol, and then, with r²SCAN, the best at each charge that the defect held. A relaxation stops, often at its first step in the second functional, once it is predicted to gain under 4 meV more in the first or 8 meV in the second (16 after its first step), and that gain is counted. One that runs out of steps may have up to 50 meV left. The size correction (after Kumagai and Oba) uses a static permittivity of 13.1. Of the structures in PBEsol, 4 began from random distortions, at a charge of −1. Where PBEsol left other forms near the best there, the lowest few were relaxed in r²SCAN too. That stage found no clearly lower state that is counted.", "Only the nearest neighbours are listed, so longer bonds may be left out.", "Every value leaves out spin–orbit coupling, which in r²SCAN narrows the host's gap by 0.10 eV (10%).", "The host was relaxed with its symmetry kept. On a coarser k-mesh that both codes took, VASP's gap with the supercell's PAW files differs from our DFT code's in HSE06 by −0.015 eV (−1.0%), and in DD-RSH-CAM by −0.066 eV (−3.8%). The conduction-band bottom is set by our DFT code's gap, so depths below it from VASP's cells would change by as much against VASP's own.", "DD-RSH-CAM's share of exact exchange comes from the electronic permittivity in r²SCAN, and wasn't made self-consistent. Fitted to the screening in the random-phase approximation on r²SCAN's bands, its inverse range is 1.20 Å⁻¹.", "The search can still miss a lower structure. In 91 settled defects of a random sample, twelve further random starting structures at each charge that they held lowered the least energy at some Fermi level by over 0.1 eV in 11, in r²SCAN's first supercell. The median of those falls was 0.4 eV (17% of the gap), and the largest 1.9 eV. Counting unstable charges too, 27 of 424 states fell by over 0.1 eV. This record's values include no such further random structures.", "To scale any error here, 0.1 eV is 6.7% of this crystal's gap in HSE06. The tests and other runs of ours that the methods' notes cite mostly used earlier builds of the programs."], "on r²SCAN": ["Aligned by the mean electrostatic potential, HSE06's valence-band top lies 0.17 eV below r²SCAN's, and its conduction-band bottom 0.25 eV above r²SCAN's, whose gap is 1.06 eV with the supercell's settings. Unless it is said below, a deep level stays put while those edges move, so its depth changes by that edge's shift.", "With r²SCAN, VASP also relaxed the states that are stable or nearly so in a larger supercell, of 128 atoms whose images lie 16.0 Å apart, and corrected them likewise. That changed their energies by −0.02 eV at −1. In that cell they and the perfect crystal were last relaxed with four k-points in place of one, which by itself changed their energies by up to 0.01 eV. The results include those changes, while the structures are the first cell's. Any other charge takes the change of the nearest one that was repeated. Counting from the valence-band top, the first cell alone gave (0/−1) shallow, about 0.036 eV from the valence-band top by a hydrogen-like model.", "The level (0/−1) is shallow: no deeper state of its hole was found by a search that began in PBEsol, and a hydrogen-like model with a calculated band mass of 0.45 free-electron masses binds it by roughly 0.036 eV.", "At a charge of −1, it has 4 As at 2.28 Å, where Al had 4 As at 2.45 Å.", "These energies put the crystal 2 meV per atom above its competing phases of other formulas, which is within the functional's error, so it is taken as level with them, which narrows the chemical potentials' range or fixes them.", "With the Fermi level less than 0.97 eV below the conduction-band bottom its energy is below zero, so it would form until it had pushed the Fermi level back.", "The chemical potentials rest on energies at 0 K in r²SCAN, by our DFT code, of the elements, the host and any competing phases, each relaxed within its symmetry and searched for lower magnetic states in small cells. Those phases were picked from lists of known and predicted crystals by earlier calculations and learned potentials' estimates, so one may have been missed. Unmeasured cells that seem to be only the host with a little of the guest weren't counted.", "The potentials depend on a compound of which our lists have no measured structure. If it isn't really so stable, the defect would usually cost less."], "on HSE06": ["Our DFT code then relaxed the perfect cell and two of the defect's structures in HSE06, on the same lattice. The perfect cell's atoms hardly moved. The valence-band top and the gap of 1.48 eV are HSE06's by our DFT code for the crystal's own cell, whose atoms were relaxed likewise, but on a k-mesh and with its symmetry kept. That hardly changed the gap.", "At each structure's end our DFT code searched for a lower electronic state, with the net spin free. The atoms were held in that search, so it can miss a state that is lower only once they have moved. For the states that count it found none more than 0.03 eV lower.", "With r²SCAN, VASP also relaxed the states that are stable or nearly so in a larger supercell, of 128 atoms whose images lie 16.0 Å apart, and corrected them likewise. That changed their energies by −0.02 eV at −1. In that cell they and the perfect crystal were last relaxed with four k-points in place of one, which by itself changed their energies by up to 0.01 eV. HSE06 wasn't run in that cell, and its energies at those charges are given the same changes. Any other charge takes the change of the nearest one that was repeated.", "As the Fermi level rises through the gap, the defect's charge goes from 0 to −1. (0/−1) is shallow: no deeper state of its hole was found, and a hydrogen-like model with a calculated band mass of 0.45 free-electron masses binds it by roughly 0.036 eV. No positive state was found to be stable in the gap.", "Counting from the valence-band top, the study from r²SCAN's energies, in the same gap, has (0/−1) shallow, about 0.036 eV from the valence-band top by a hydrogen-like model.", "At a charge of −1, it has 4 As at 2.28 Å, where Al had 4 As at 2.45 Å.", "In HSE06 some of the charge is in a band at a charge of 0, so that state is left out.", "The defect's own relaxation in HSE06 gained 0.00 eV at −1.", "These further numbers aren't settled. A state at a charge of 0 isn't counted, since some of the charge is in a band. If it is counted, then by HSE06's own states, at 0 and −1, (0/−1) lies 0.05 eV above the valence-band top. The energy of so spread a hole depends on the cell. At its one k-point, the perfect crystal's highest filled level lies 0.22 eV below the valence-band top, and the hole gains up to 0.09 eV by exchange with itself.", "A shallow level's depth isn't the hybrid's own, since the model takes the mass and permittivity that the study in r²SCAN used."], "on DD-RSH-CAM": ["Our DFT code then relaxed the perfect cell and two of the defect's structures in DD-RSH-CAM, on the same lattice. The perfect cell's atoms moved by up to 0.01 Å, which gained 0.00 eV, and the defect's structures were given the same moves beforehand. The valence-band top and the gap of 1.71 eV are DD-RSH-CAM's by our DFT code for the crystal's own cell, whose atoms were relaxed likewise, but on a k-mesh and with its symmetry kept. That hardly changed the gap. DD-RSH-CAM's share of exact exchange falls from 100% at short range to 9% at long range, which is the inverse of the crystal's electronic permittivity, and is half way between at 0.4 Å.", "At each structure's end our DFT code searched for a lower electronic state, with the net spin free. The atoms were held in that search, so it can miss a state that is lower only once they have moved. For the states that count it found none more than 0.03 eV lower.", "With r²SCAN, VASP also relaxed the states that are stable or nearly so in a larger supercell, of 128 atoms whose images lie 16.0 Å apart, and corrected them likewise. That changed their energies by −0.02 eV at −1. In that cell they and the perfect crystal were last relaxed with four k-points in place of one, which by itself changed their energies by up to 0.01 eV. DD-RSH-CAM wasn't run in that cell, and its energies at those charges are given the same changes. Any other charge takes the change of the nearest one that was repeated.", "As the Fermi level rises through the gap, the defect's charge goes from 0 to −1. (0/−1) is shallow: no deeper state of its hole was found, and a hydrogen-like model with a calculated band mass of 0.45 free-electron masses binds it by roughly 0.036 eV. No positive state was found to be stable in the gap.", "Counting from the valence-band top, the study from r²SCAN's energies, in HSE06's gap of 1.5 eV, has (0/−1) shallow, about 0.036 eV from the valence-band top by a hydrogen-like model.", "At a charge of −1, it has 4 As at 2.27 Å, where Al had 4 As at 2.44 Å.", "In DD-RSH-CAM some of the charge is in a band at a charge of 0, so that state is left out.", "The defect's own relaxation in DD-RSH-CAM gained 0.00 eV at −1.", "These further numbers aren't settled. A state at a charge of 0 isn't counted, since some of the charge is in a band. If it is counted, then by DD-RSH-CAM's own states, at 0 and −1, (0/−1) lies 0.12 eV above the valence-band top. The energy of so spread a hole depends on the cell. At its one k-point, the perfect crystal's highest filled level lies 0.22 eV below the valence-band top, and the hole gains up to 0.15 eV by exchange with itself.", "A shallow level's depth isn't the hybrid's own, since the model takes the mass and permittivity that the study in r²SCAN used."]}, "run_times": ["HSE06 single point, with a search for lower states, in our DFT code (64 atoms): 180 s on 8 vCPUs (AMD EPYC).", "HSE06 relaxation, with a search for lower states, in our DFT code, 3 runs (64 atoms): 117 to 1,050 s each on 8 vCPUs (AMD EPYC, Intel Xeon).", "HSE06 band edges of the host in our DFT code, 2 runs (16 atoms): 17 to 40 s each on 16 vCPUs (AMD EPYC, Intel Xeon).", "HSE06 relaxation of the host's own cell in our DFT code (16 atoms): 37 s on 16 vCPUs (Intel Xeon).", "DD-RSH-CAM single point, with a search for lower states, in our DFT code (64 atoms): 259 s on 8 vCPUs (AMD EPYC).", "DD-RSH-CAM relaxation, with a search for lower states, in our DFT code, 3 runs (64 atoms): 169 to 1,948 s each on 8 vCPUs (AMD EPYC, Intel Xeon).", "DD-RSH-CAM band edges of the host in our DFT code (16 atoms): 20 s on 16 vCPUs (AMD EPYC).", "DD-RSH-CAM relaxation of the host's own cell in our DFT code (16 atoms): 61 s on 8 vCPUs (AMD EPYC).", "DD-RSH-CAM band edges of the host in our DFT code (16 atoms): 48 s on 8 vCPUs (AMD EPYC).", "HSE06 single point of a reference in our DFT code, 2 runs (1 to 2 atoms): 11 to 12 s each on 8 vCPUs (AMD EPYC).", "r²SCAN single point, with a search for lower states, in our DFT code, 2 runs (64 atoms): 52 to 141 s each on 8 vCPUs (AMD EPYC, Intel Xeon).", "r²SCAN single point of a reference in our DFT code, 2 runs (1 to 2 atoms): 2 to 4 s each on 8 vCPUs (AMD EPYC)."]}